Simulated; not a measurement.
{"formula": "YNiGe", "space_group": "Imm2", "property": "relaxed structure and formation energy", "method": {"name": "r²SCAN", "program": "dft", "known_error": "On alloys and other crystals with few anions or none in our tests, it missed measured formation enthalpies by 0.05 eV per atom and volumes by 1.5% on average. Its competing phases and elements may have used any of our builds. Put on one zero, their energies agreed within 0.13 meV per atom in nine of ten, but about one magnetic run in fifty ended in another state."}, "notes": ["A learned potential took the relaxation's first steps, and DFT finished it. No distortion of lower symmetry was looked for, except any that an order of spins or orbitals brings, so the crystal may be unstable against one.", "The hull is built from a list of measured and predicted phases of these elements, in the same method. Most of those were relaxed by a learned potential and then loosely by DFT, which in a few left the potential's cell as it was.", "In our tests the cohesive energies of 22 transition metals missed by 0.4 eV per atom on average, and a compound carries its elements' errors in proportion.", "The states at the Fermi level are averaged over about 0.1 eV.", "A label such as Y1 counts that element's sites, in the structure's order.", "The formation energy is relative to hcp Y (ferromagnetic in r²SCAN, unlike the real metal; the moments lower that metal by about 40 meV per Y atom), ferromagnetic fcc Ni and diamond Ge."], "values": {"formation_energy_eV_per_atom": -0.823, "energy_above_hull_meV_per_atom": 8, "cohesive_energy_eV_per_atom": 5.04, "band_gap_eV": 0.0, "states_at_fermi_level_per_eV_per_atom": 0.42, "unenhanced_sommerfeld_coefficient_mJ_per_K2_per_mol_of_atoms": 0.99, "density_g_per_cm3": 6.9, "volume_Å3_per_atom": 17.68, "magnetic_order": "none", "dimensions_of_bonding": 3, "is_polar": true, "nearest_neighbours_Å": {"Ni–Ge": 2.43, "Y–Ni": 2.87, "Y–Ge": 2.92}, "neighbours": {"Y1": "6 Ge (4 at 2.94 and 2 at 2.97 Å), 6 Ni (2 at 3.08 and 4 at 3.17 Å) and 4 Y (2 at 3.50 and 2 at 3.72 Å)", "Y2": "6 Ni (4 at 2.98 and 2 at 3.07 Å), 6 Ge (2 at 3.05 and 4 at 3.07 Å) and 4 Y (2 at 3.58 and 2 at 3.72 Å)", "Y3 and Y4": "6 Ni at 2.87 to 3.15 Å, 6 Ge at 2.92 to 3.09 Å and 2 Y at 3.50 to 3.58 Å", "Ni1": "3 Ge (2 at 2.43 and 1 at 2.46 Å), 6 Y at 2.87 to 3.09 Å and 1 Ni at 2.99 Å", "Ni2": "4 Ge (2 at 2.43, 1 at 2.51 and 1 at 2.81 Å) and 6 Y at 2.90 to 3.15 Å", "Ni3": "4 Ge (2 at 2.44, 1 at 2.52 and 1 at 2.68 Å) and 6 Y at 2.88 to 3.17 Å", "Ge1": "4 Ni (2 at 2.44, 1 at 2.46 and 1 at 2.81 Å) and 6 Y at 2.95 to 3.09 Å", "Ge2": "4 Ni (2 at 2.43, 1 at 2.51 and 1 at 2.68 Å) and 6 Y at 2.92 to 3.06 Å", "Ge3": "3 Ni (2 at 2.43 and 1 at 2.52 Å), 1 Ge at 2.84 Å and 6 Y (2 at 2.94, 1 at 3.04 and 3 at 3.05 Å)"}, "lowest_mixture_of_other_formulas": [{"formula": "Y3Ni2Ge3", "space_group": "Cmcm", "share_of_atoms": 0.8, "formation_energy_eV_per_atom": -0.875, "structure_is_by_analogy": true}, {"formula": "YNi4Ge", "space_group": "Cmmm", "share_of_atoms": 0.2, "formation_energy_eV_per_atom": -0.48, "structure_is_by_analogy": true}], "energy_above_that_mixture_meV_per_atom": -27}, "structure": {"cell": {"a": 4.209, "b": 20.89, "c": 7.238}, "sites": [["Y", "2a", 0, 0, 0], ["Y", "2b", 0, 0.5, 0.0758], ["Y", "4d", 0, 0.1652, 0.0817], ["Y", "4d", 0, 0.3304, 0.0045], ["Ni", "4d", 0, 0.0716, 0.3712], ["Ni", "4d", 0, 0.2321, 0.7123], ["Ni", "4d", 0, 0.3952, 0.3729], ["Ge", "4d", 0, 0.0977, 0.7022], ["Ge", "4d", 0, 0.267, 0.3811], ["Ge", "4d", 0, 0.432, 0.7037]], "relaxed_in": "r²SCAN", "before_relaxation": {"source": "a guess, made by putting other elements into another crystal's structure, and relaxing or resizing it with learned potentials", "space_group": "Imm2", "cell": {"a": 4.213, "b": 20.779, "c": 7.282}, "sites": [["Y", "2a", 0, 0, 0], ["Y", "2b", 0, 0.5, 0.0823], ["Y", "4d", 0, 0.1651, 0.084], ["Y", "4d", 0, 0.3306, 0.006], ["Ni", "4d", 0, 0.0714, 0.3746], ["Ni", "4d", 0, 0.2326, 0.7132], ["Ni", "4d", 0, 0.396, 0.3767], ["Ge", "4d", 0, 0.0989, 0.7055], ["Ge", "4d", 0, 0.2666, 0.3823], ["Ge", "4d", 0, 0.4331, 0.7079]]}}, "notes_on_the_results": {"notes": ["The crystal lies 8 meV per atom above another structure of this formula, one from the Materials Project in space group Pnma. That structure has a formation energy of −0.831 eV per atom and 17.6 Å³ per atom, and is listed with 12 atoms in its primitive cell. On its own mesh of k-points, that structure's gap is zero in r²SCAN. The Materials Project or the COD lists a sample in that space group.", "The relaxed crystal is itself among the listed phases, one built by analogy with a form of YPdGe.", "No lower state came from starting with parallel or opposed spins."]}, "run_times": {"relaxation_and_ground_state": ["The learned potential PET-OMat, first guess at the structure, which DFT may not use (18 atoms): 11 s on 4 vCPUs (AMD EPYC).", "r²SCAN single point, 2 runs (18 atoms): 53 s (135 k-points, light settings) and 64 s (36 k-points, spin-polarised) on 4 vCPUs (Intel Xeon).", "r²SCAN single point, 11 runs (18 atoms): from 32 s to 89 s (both of those: 135 k-points, spin-polarised, light settings) on 16 vCPUs (Intel Xeon), summing to 9.4 min.", "r²SCAN relaxation (18 atoms, 135 k-points, 5 steps): 54 s on 16 vCPUs (Intel Xeon).", "r²SCAN single point with band energies (18 atoms, 200 k-points, bands at 142 k-points): 93 s on 16 vCPUs (Intel Xeon).", "Together these used 3.3 vCPU-hours."]}}